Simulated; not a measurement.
{"formula": "Ca4LaO(BO3)3", "space_group": "Cm", "property": "surface energy and band edges", "of": {"face": "(1 1 -1)", "terminations": ["Ca, with O at 0.15 Å beneath it as cut", "Ca2O2, with O at 0.63 Å beneath it as cut"]}, "method": {"name": "r²SCAN on a slab", "program": "dft"}, "notes": ["The cut breaks 14.8 Ca–O (2.30 to 2.56 Å) and 3.0 La–O (2.32 to 2.45 Å) bonds per nm², for the two new faces together.", "The slab's two sides differ, so its energy and stress are their means, and any pair of numbers is in the order of the terminations.", "The slab is bare and stoichiometric. A learned potential (PET-OMat) chose its cut.", "The remaining notes are on the crystal's structure and ground state.", "The gap in r²SCAN is typically 20 to 30% too narrow, by our tests."], "caution": "Some of these results are doubtful; see the notes after them.", "structure": {"cell": {"a": 8.147, "b": 16.047, "c": 3.628, "beta": 101.4}, "sites": [["Ca", "4b", 0, 0.1144, 0], ["Ca", "4b", 0.1287, 0.3186, 0.3381], ["La", "2a", 0.3532, 0, 0.6652], ["B", "2a", 0.7412, 0, 0.3764], ["B", "4b", 0.3128, 0.1958, 0.7578], ["O", "2a", 0.1734, 0, 0.0818], ["O", "2a", 0.5683, 0, 0.279], ["O", "4b", 0.1601, 0.1687, 0.5588], ["O", "4b", 0.322, 0.2707, 0.9453], ["O", "4b", 0.326, 0.4252, 0.4247], ["O", "4b", 0.4554, 0.1485, 0.7631]], "relaxed_in": "r²SCAN", "starting_structure": "a measured one from the Crystallography Open Database", "slab": {"atoms": 90, "thickness_A": 17.2, "surface_cell": {"a": 8.24, "b": 9.0, "gamma": 65.9}}}, "values": {"mean_surface_energy_J_per_m2": null, "ionisation_energy_eV": null, "electron_affinity_eV": null}, "ground_state": {"method": "r²SCAN", "program": "dft", "energy_above_hull_meV_per_atom": 1, "magnetic_order": "none"}, "notes_on_the_results": {"notes": ["As cut, the slab has an electric field inside, from a polar cut or from charge that passes between its sides, and it wasn't relaxed. Another termination of this face needn't have one. Such a field tilts a slab's levels, and makes its energy depend on its thickness. So its figures are unreliable, and none is given as a value."], "on_the_method": {"known_error": "None applies, since it gives no value."}}, "run_times": {"this_property": ["The learned potential PET-OMat, first guess at the structure, which DFT may not use (18 atoms): 9 s on 4 vCPUs (Intel Xeon).", "The learned potential PET-OMat, screening and relaxations of candidate slabs, 5 runs (at most 128 atoms): from 93 s (1 face) to 11 min (13 faces) on 16 vCPUs (AMD EPYC), summing to 26 min.", "r²SCAN single point, 17 runs: from 40 s (18 atoms, 931 k-points) to 6.5 min (108 atoms, 42 k-points, cell with vacuum) on 16 vCPUs (AMD EPYC), summing to 47 min.", "r²SCAN single point, 5 runs (18 atoms): from 16 s (63 k-points) to 28 s (81 k-points) on 4 vCPUs (AMD EPYC), summing to 1.8 min.", "r²SCAN single point with band energies, 2 runs (18 atoms, bands at 1 k-point): 13 s (24 k-points) and 15 s (45 k-points) on 4 vCPUs (AMD EPYC).", "HSE06 single point (18 atoms, 24 k-points): 18 s on 16 vCPUs (AMD EPYC).", "Together these used 20 vCPU-hours.", "These runs were for 7 cuts of its faces together."]}}